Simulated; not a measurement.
{"formula": "SrSn(PO4)2", "space_group": "C2/c", "property": "point defect", "of": {"defect": "interstitial H"}, "method": {"name": "HSE06 supercell at one k-point, with the atoms held where r²SCAN left them after a search in PBEsol, and corrected for its size", "program": "VASP 6.6.1, with our DFT code for the band gap and the permittivities, and pydefect 0.10.1 for the correction", "known_error": "Hydrogen's levels were 0.09 eV from measured ones on average in eight semiconductors, though in wide gaps it came out deep where a shallow state is also seen."}, "notes": ["Charges from +1 to −1 were calculated, in a supercell of 96 atoms whose images lie 9.7 Å apart. There, at one mean-value k-point, away from Γ, VASP relaxed eleven defect structures with PBEsol, and then, with r²SCAN, the best at each charge that the defect held. A relaxation stops, often at its first step in the second functional, once it is predicted to gain under 4 meV more in the first or 8 meV in the second, and that gain is counted. One that runs out of steps may have up to 50 meV left. The size correction (after Kumagai and Oba) uses a static permittivity of 6.5 to 9.5 by axis.", "VASP then ran HSE06 on three of the defect's structures and on the perfect cell, with the atoms held. Those are the states that were stable in r²SCAN or might become so, and the hybrid hasn't tested any other charge. The valence-band top is the perfect cell's highest level, moved by r²SCAN's step from its k-point to the true top, and the gap of 5.8 eV is HSE06's by our DFT code. These values leave out spin–orbit coupling, which hardly changes the ground state's gap.", "Only its likeliest places were calculated, so a lower one may have been missed. Only the nearest neighbours are listed, so longer bonds may be left out.", "The remaining notes are on the crystal's structure and ground state.", "The gap in r²SCAN is typically 20 to 30% too narrow, by our tests."], "caution": "Some of these results are doubtful; see the notes after them.", "structure": {"cell": {"a": 16.746, "b": 5.24, "c": 8.133, "beta": 115.98}, "sites": [["Sr", "4e", 0, 0.6796, 0.25], ["Sn", "4c", 0.25, 0.25, 0], ["P", "8f", 0.1416, 0.2383, 0.258], ["O", "8f", 0.0513, 0.2801, 0.1012], ["O", "8f", 0.1416, 0.0197, 0.8544], ["O", "8f", 0.1584, 0.459, 0.3983], ["O", "8f", 0.2209, 0.2297, 0.2127]], "relaxed_in": "r²SCAN", "starting_structure": "a measured one from the Crystallography Open Database"}, "values": {"host_band_gap_eV": 5.83, "stable_charges": [1, -1], "transition_levels": [{"charges": "+1/-1", "above_valence_band_eV": 4.27, "below_conduction_band_eV": 1.55}]}, "ground_state": {"method": "r²SCAN", "program": "our DFT code", "energy_above_hull_meV_per_atom": 0, "magnetic_order": "none"}, "notes_on_the_results": {"notes": ["As the Fermi level rises through the gap, the defect's charge goes from +1 to −1. (+1/−1) lies 4.27 eV above the valence-band top and 1.55 eV below the conduction-band bottom. It takes more than one electron at once (negative U), and there the charge 0 lies 0.46 eV higher.", "Counting from the valence-band top, the study from r²SCAN's energies, in the same gap, has (+1/−1) at 4.21 eV.", "At a charge of +1, it has 1 O at 0.98 Å. At a charge of −1, it has 1 Sn at 1.68 Å, and 2 O atoms have moved 1.3 to 1.6 Å away from it.", "HSE06 often makes so wide a gap too narrow, by a few tenths of an eV or, in the widest, by over 2 eV, so levels may lie further from one edge or both than is given, and one just inside the true gap may be missed."]}, "run_times": {"this_property": ["Our DFT code, r²SCAN single point (24 atoms, 36 k-points): 17 s on 4 vCPUs (AMD EPYC).", "Our DFT code, HSE06 single point (24 atoms, 16 k-points): 40 s on 16 vCPUs (AMD EPYC).", "Our DFT code, r²SCAN single point with band energies (24 atoms, 72 k-points, bands at 4 k-points): 8 s on 16 vCPUs (AMD EPYC).", "Our DFT code, r²SCAN DFPT Γ-point phonons, permittivity and Born charges with their ground state (24 atoms, 36 k-points, further k-points of its own for the field's response): 44 s on 16 vCPUs (AMD EPYC).", "pydefect, finite-size charge corrections, 13 runs: 2 to 4 s each on 4 vCPUs, summing to 36 s.", "Its runs, timed or not, include those on the perfect crystal, and the semilocal search for the defect's structures."]}}